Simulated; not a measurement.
{"formula": "K2AgMnBr5", "space_group": "Cmc2_1", "property": "Bader charges", "method": {"name": "r²SCAN+U+rVV10 (U = 1.7 eV on Mn), with Bader's analysis of the density", "program": "our DFT code", "known_error": "In our tests on over 100 crystals, our DFT code's and VASP's mean charges of an element differed by 0.01 e in the median, and by about 0.3 e at most, in perchlorates, where our DFT code's match a calculation with all the electrons."}, "notes": ["Sites are numbered by element in the order of the structure's list, and are given only where an element's atoms differ by 0.05 e or more.", "A Bader charge is not an oxidation state: in a salt it's usually smaller, and in an alloy it also counts how the atoms share the space.", "Our own script averages the atoms' charges, and gives any maximum of the density on a bond between two like atoms of a non-metal or metalloid to those atoms.", "The remaining notes are on the crystal's structure and ground state.", "In our tests on five chlorides and bromides, the gap in r²SCAN with a U was up to 1.5 eV too narrow.", "r²SCAN+U+rVV10 can choose the wrong magnetic order, or give one to a crystal that really has none."], "caution": "The crystal's structure or ground state is in some doubt; see the notes after the results.", "structure": {"cell": {"a": 4.338, "b": 19.233, "c": 12.499}, "sites": [["K", "4a", 0, 0.1076, 0], ["K", "4a", 0, 0.1288, 0.3737], ["Ag", "4a", 0, 0.2277, 0.7018], ["Mn", "4a", 0, 0.4072, 0.1589], ["Br", "4a", 0, 0.0373, 0.7351], ["Br", "4a", 0, 0.3144, 0.3317], ["Br", "4a", 0, 0.2939, 0.0436], ["Br", "4a", 0, 0.3645, 0.6877], ["Br", "4a", 0, 0.4794, 0.983]], "relaxed_in": "r²SCAN+U+rVV10 (U = 1.7 eV on Mn)", "starting_structure": "a calculated one from the Alexandria database"}, "values": {"mean_charges_e": {"K": 0.85, "Ag": 0.48, "Mn": 1.32, "Br": -0.7}, "charges_of_unlike_sites_e": {"Br1": -0.7, "Br2": -0.66, "Br3": -0.68, "Br4": -0.71, "Br5": -0.75}, "mean_basin_volumes_Å3": {"K": 20.9, "Ag": 21.6, "Mn": 13.5, "Br": 36.8}}, "ground_state": {"method": "r²SCAN+U+rVV10", "program": "our DFT code", "energy_above_hull_meV_per_atom": 25, "magnetic_order": "antiferromagnetic"}, "notes_on_the_results": {"notes": ["The remaining notes are on the crystal's structure and ground state.", "The crystal's relaxation moved far from the starting structure."]}, "run_times": {"this_property": ["Our DFT code, r²SCAN+U+rVV10 single point with Bader charges (36 atoms, 40 k-points, spin-polarised): 3.9 min on 16 vCPUs (Intel Xeon)."]}}